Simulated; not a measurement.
{"formula": "Y(OH)3", "space_group": "P6_3/m", "property": "elastic stiffness", "method": {"name": "r²SCAN, from the stresses under strains of about 1% with the atoms relaxed, at 0 K", "program": "dft", "known_error": "In our tests of r²SCAN on semiconductors and insulators without moments, the bulk modulus was typically 6% from the measured one (167 crystals), and the shear modulus 4%, mostly too high (57)."}, "notes": ["The constants are the independent ones, in Voigt's notation, with x along a and y in the plane of a and b.", "The first three moduli are a polycrystal's, as Hill's means of Reuss's and Voigt's bounds, and they give the sound speeds and the Debye temperature. The hydrostatic bulk modulus is a single crystal's, in the limit of zero pressure. The minimum conductivity is Cahill's estimate of what vibrations alone would carry in the same solid fully disordered, at high temperature, and isn't the crystal's.", "An elastically stable crystal can still have unstable vibrations.", "The remaining notes are on the crystal's structure and ground state.", "The gap in r²SCAN is typically 20 to 30% too narrow, by our tests."], "caution": "The crystal's structure or ground state is in some doubt; see the notes after the results.", "values": {"bulk_modulus_GPa": 82.2, "shear_modulus_GPa": 35.0, "young_modulus_GPa": 92.0, "poisson_ratio": 0.31, "elastically_stable": true, "elastic_constants_GPa": {"C11": 116, "C12": 47.9, "C13": 63.2, "C33": 184, "C44": 31.6}, "density_g_per_cm3": 3.85, "hydrostatic_bulk_modulus_GPa": 79.4, "bulk_modulus_bounds_GPa": [79.4, 85.0], "shear_modulus_bounds_GPa": [34.5, 35.6], "universal_anisotropy_index": 0.23, "bulk_over_shear_modulus": 2.35, "young_moduli_along_x_y_z_GPa": [87.0, 87.0, 135], "linear_compressibilities_along_x_y_z_per_TPa": [5.45, 5.45, 1.69], "longitudinal_sound_speed_km_per_s": 5.78, "transverse_sound_speed_km_per_s": 3.02, "mean_sound_speed_km_per_s": 3.37, "debye_temperature_K": 490, "minimum_lattice_thermal_conductivity_W_per_m_K": 1.6}, "measured": ["Measured: density 3.81 g/cm³ (hexagonal)."], "structure": {"cell": {"a": 6.28, "c": 3.532}, "sites": [["Y", "2c", "1/3", "2/3", 0.25], ["O", "6h", 0.396, 0.0846, 0.25], ["H", "6h", 0.2767, 0.1381, 0.25]], "relaxed_in": "r²SCAN", "starting_structure": "a measured one from the Crystallography Open Database"}, "ground_state": {"method": "r²SCAN", "program": "dft", "energy_above_hull_meV_per_atom": 0, "magnetic_order": "none"}, "notes_on_the_results": {"notes": ["The remaining notes are on the crystal's structure and ground state.", "Learned potentials relaxed some other structures of this formula and put them higher, and DFT didn't calculate them, so one may still be lower."]}, "run_times": {"this_property": ["r²SCAN relaxation in a fixed cell for the elastic constants, 5 runs (14 atoms, 200 k-points): from 4 s (2 steps) to 12 s (5 steps) on 16 vCPUs (AMD EPYC), summing to 40 s."]}}